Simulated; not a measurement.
{"conductor": "PtSi (MnP type)", "space_group": "Pnma (62)", "shape": "a free-standing (100) film with both faces ending in Si that, as cut, lies 0.96 Å above the next layer, of Pt", "atoms_in_the_bare_cut's_repeat": "Pt6Si6", "nominal_thickness_nm_at_r²SCAN's_lattice": 0.84, "series": ["The (100) films of PtSi (MnP type) with both faces ending in Si that, as cut, lies 0.96 Å above the next layer, of Pt"], "about": "The ballistic conductance counts the channels that are open along the current, with the atoms at rest. It's the most that this perfect periodic structure could pass, with ideal contacts, and isn't a resistivity: a real line conducts far less once it's longer than a mean free path, and roughness can scatter its surface's states most.", "method": "Plane-wave PAW DFT in VASP, in r²SCAN, PBEsol, RPBE and PBEsol+SOC, at 450 eV, with the datasets Si and Pt, about 15 Å of vacuum and no dipole correction. The structure is r²SCAN's, and in PBEsol and RPBE it's scaled evenly to that method's own bulk volume, without being relaxed again. PBEsol+SOC adds spin–orbit coupling to PBEsol's converged potential, without further self-consistency. The self-consistent run, which gives the work function, has a Gaussian smearing of 0.06 eV, and k-points that span 60 Å or more. In its fixed potential we took the bands and their slopes at 736 k-points in r²SCAN, on a mesh that is 3 times as fine near the Fermi level. Our own script then continued each level linearly across its cell of that mesh, found the chemical potential at 300 K, and averaged the number of open channels over the electrons' energies. The bulk's values are calculated likewise, along the same direction. The nominal thickness is that of a layer that holds the conductor's atoms at the bulk's mean volume for an atom. The excess energy is at 0 K, over as much of the bulk crystal as its atoms make. 1 fΩ m² is 10⁻¹⁵ Ω m², and one quantum is 77.5 µS.", "structure_found_by": "It's a flat cut through the crystal. It keeps r²SCAN's bulk lattice along its plane, in the shortest repeat. PBEsol relaxed all its atoms, both as cut and from a shaken start with no symmetry. The shaken one ended no lower, to within 5 meV, so r²SCAN then relaxed the other. Longer repeats and other packings weren't searched, so it needn't be the lowest form, and a real film might reconstruct or break up. r²SCAN's relaxation has 0.1 eV of smearing, and k-points that span 40 Å or more. With those it also tried a start with parallel moments and one with mixed signs. No moment of 0.1 μB stayed that lowers the cell by 3 meV, so the final runs start with no spin.", "tests": "Our sums gave free electrons' exact conductance within 1% in one, two and three dimensions, but they can miscount at a node or a small gap, usually upwards, unless the mesh there is very fine. Several metals' bulk conductances are within about 1% of those that a second code, our DFT code, gave by another method, and CoSi's and CuAl2's within 3%. A finer mesh moved most tested bulks' by at most about 1%. In seven films, of Cu, Ru, Mo, NiAl, MoP, CoSi and NbAs, a cutoff of 600 eV, 5 Å more vacuum, denser k-points or a finer mesh for the bands moved r²SCAN's conductance by at most 1.1%, its excess energy by 0.4% and its work function by 0.03 eV (0.7%). ", "lab_check": "The conductance hasn't been checked against measurements. The work functions missed our check, on 24 clean faces of ten elements, in films of 1.5 nm or more, against Derry, Kern and Worth's recommended values (as arXiv:1902.07811 quotes them). On average r²SCAN's were 0.28 eV (5.9%) off, PBEsol's 0.20 eV (4.2%) and RPBE's 0.41 eV (8.7%), mostly too low, where our mark was 5%. Their changes between faces were 38 to 43% off, against a mark of 35%, though about 89% had the right sign.", "results": {"r²SCAN": {"ballistic_conductance_along": {"[010]": {"in_quanta_of_2e2_over_h_per_nm_of_width": 5.74, "per_area_of_the_cross_section_per_fOhm_m2": 0.528, "the_bulk's_per_fOhm_m2": 0.429, "over_the_bulk's": 1.23, "quanta_with_the_chemical_potential_shifted_by_eV": {"-0.2": 6.11, "-0.1": 5.88, "+0.1": 5.47, "+0.2": 5.14}, "conductivity_over_the_bulk's_if_all_states_had_one_lifetime": 1.23}, "[001]": {"in_quanta_of_2e2_over_h_per_nm_of_width": 3.91, "per_area_of_the_cross_section_per_fOhm_m2": 0.36, "the_bulk's_per_fOhm_m2": 0.391, "over_the_bulk's": 0.921, "quanta_with_the_chemical_potential_shifted_by_eV": {"-0.2": 3.83, "-0.1": 3.93, "+0.1": 3.82, "+0.2": 4.25}, "conductivity_over_the_bulk's_if_all_states_had_one_lifetime": 0.658}}, "density_of_states_at_the_chemical_potential_per_eV_and_atom_of_the_conductor": 0.246, "the_bulk's_density_of_states": 0.222, "work_function_eV": 5.0, "excess_energy_eV_per_atom": 0.361, "excess_energy_per_nominal_surface_J_m2": 1.61}, "PBEsol": {"lengths_scaled_by": 0.9954, "ballistic_conductance_along": {"[010]": {"in_quanta_of_2e2_over_h_per_nm_of_width": 5.78, "per_area_of_the_cross_section_per_fOhm_m2": 0.534, "the_bulk's_per_fOhm_m2": 0.434, "over_the_bulk's": 1.23, "quanta_with_the_chemical_potential_shifted_by_eV": {"-0.2": 6.33, "-0.1": 5.92, "+0.1": 5.5, "+0.2": 5.09}, "conductivity_over_the_bulk's_if_all_states_had_one_lifetime": 1.24}, "[001]": {"in_quanta_of_2e2_over_h_per_nm_of_width": 3.91, "per_area_of_the_cross_section_per_fOhm_m2": 0.362, "the_bulk's_per_fOhm_m2": 0.398, "over_the_bulk's": 0.909, "quanta_with_the_chemical_potential_shifted_by_eV": {"-0.2": 3.75, "-0.1": 3.93, "+0.1": 3.86, "+0.2": 4.16}, "conductivity_over_the_bulk's_if_all_states_had_one_lifetime": 0.624}}, "density_of_states_at_the_chemical_potential_per_eV_and_atom_of_the_conductor": 0.26, "the_bulk's_density_of_states": 0.233, "work_function_eV": 4.98, "excess_energy_eV_per_atom": 0.391, "excess_energy_per_nominal_surface_J_m2": 1.76}, "RPBE": {"lengths_scaled_by": 1.0107, "ballistic_conductance_along": {"[010]": {"in_quanta_of_2e2_over_h_per_nm_of_width": 5.78, "per_area_of_the_cross_section_per_fOhm_m2": 0.526, "the_bulk's_per_fOhm_m2": 0.425, "over_the_bulk's": 1.24, "quanta_with_the_chemical_potential_shifted_by_eV": {"-0.2": 6.06, "-0.1": 5.88, "+0.1": 5.54, "+0.2": 4.99}, "conductivity_over_the_bulk's_if_all_states_had_one_lifetime": 1.24}, "[001]": {"in_quanta_of_2e2_over_h_per_nm_of_width": 3.82, "per_area_of_the_cross_section_per_fOhm_m2": 0.348, "the_bulk's_per_fOhm_m2": 0.384, "over_the_bulk's": 0.906, "quanta_with_the_chemical_potential_shifted_by_eV": {"-0.2": 3.9, "-0.1": 3.91, "+0.1": 3.94, "+0.2": 3.96}, "conductivity_over_the_bulk's_if_all_states_had_one_lifetime": 0.633}}, "density_of_states_at_the_chemical_potential_per_eV_and_atom_of_the_conductor": 0.271, "the_bulk's_density_of_states": 0.243, "work_function_eV": 4.8, "excess_energy_eV_per_atom": 0.291, "excess_energy_per_nominal_surface_J_m2": 1.27}, "PBEsol+SOC": {"lengths_scaled_by": 0.9954, "ballistic_conductance_along": {"[010]": {"in_quanta_of_2e2_over_h_per_nm_of_width": 5.78, "per_area_of_the_cross_section_per_fOhm_m2": 0.534, "the_bulk's_per_fOhm_m2": 0.407, "over_the_bulk's": 1.31, "quanta_with_the_chemical_potential_shifted_by_eV": {"-0.2": 6.35, "-0.1": 5.92, "+0.1": 5.46, "+0.2": 4.93}, "conductivity_over_the_bulk's_if_all_states_had_one_lifetime": 1.31}, "[001]": {"in_quanta_of_2e2_over_h_per_nm_of_width": 3.74, "per_area_of_the_cross_section_per_fOhm_m2": 0.345, "the_bulk's_per_fOhm_m2": 0.39, "over_the_bulk's": 0.887, "quanta_with_the_chemical_potential_shifted_by_eV": {"-0.2": 3.26, "-0.1": 3.69, "+0.1": 3.72, "+0.2": 3.73}, "conductivity_over_the_bulk's_if_all_states_had_one_lifetime": 0.555}}, "density_of_states_at_the_chemical_potential_per_eV_and_atom_of_the_conductor": 0.287, "the_bulk's_density_of_states": 0.242}}, "agreement_on_the_conductance_per_area": {"[010]": {"range_across_methods_as_percent_of_their_mean": 1, "it_is": "above the bulk's in every method"}, "[001]": {"range_across_methods_as_percent_of_their_mean": 5, "it_is": "below the bulk's in every method"}}, "inside_the_film": {"about": "In r²SCAN. The shares of the conductance along [010] weigh each state by its projections on the atoms' spheres, which favour d orbitals.", "layers": 12, "spacings_of_the_top_layers_in_the_bulk_and_here_A": [[0.96, 0.816], [0.076, 0.113], [0.96, 0.854]], "percent_of_the_conductance_by_layer_from_the_top": [["Si", 5.1], ["Pt", 13.4], ["Pt", 14.1], ["Si", 4.0], ["Si", 3.3], ["Pt", 10.0], ["Pt", 10.0], ["Si", 3.3], ["Si", 4.0], ["Pt", 14.1], ["Pt", 13.4], ["Si", 5.1]]}, "structure_in_r²SCAN": {"repeat_A": [[3.6133, 0.0, 0.0], [0.0, 5.953, 0.0]], "currents'_directions": {"[010]": [1.0, 0.0, 0.0], "[001]": [0.0, 1.0, 0.0]}, "atoms_A": [["Si", 2.71, 8.385, 7.612], ["Pt", 0.903, 7.105, 8.428], ["Pt", 2.71, 4.666, 8.541], ["Si", 0.903, 3.439, 9.395], ["Si", 2.71, 6.402, 10.27], ["Pt", 0.903, 7.775, 11.213], ["Pt", 2.71, 4.131, 11.387], ["Si", 0.903, 5.504, 12.33], ["Si", 2.71, 8.467, 13.205], ["Pt", 0.903, 7.239, 14.059], ["Pt", 2.71, 4.801, 14.172], ["Si", 0.903, 3.521, 14.988]]}, "run_times": ["r²SCAN relaxation of a bulk crystal, in VASP, 2 runs (8 atoms): 146 to 396 s each on 16 vCPUs (AMD EPYC).", "r²SCAN bands of a bulk crystal, in VASP (8 atoms): 696 s on 32 vCPUs (AMD EPYC).", "PBEsol relaxation of a bulk crystal, in VASP, 2 runs (8 atoms): 35 to 185 s each on 16 vCPUs (Intel Xeon).", "PBEsol bands of a bulk crystal, in VASP (8 atoms): 383 s on 32 vCPUs (Intel Xeon).", "RPBE relaxation of a bulk crystal, in VASP, 2 runs (8 atoms): 37 to 181 s each on 16 vCPUs (AMD EPYC, Intel Xeon).", "RPBE bands of a bulk crystal, in VASP (8 atoms): 431 s on 32 vCPUs (AMD EPYC).", "PBEsol bands with spin–orbit coupling of a bulk crystal, in VASP (8 atoms): 1,578 s on 32 vCPUs (AMD EPYC).", "PBEsol relaxation of a film, in VASP, 2 runs (12 atoms): 311 to 592 s each on 16 vCPUs (AMD EPYC).", "r²SCAN relaxation of a film, in VASP (12 atoms): 804 s on 16 vCPUs (Intel Xeon).", "r²SCAN single point of a film, in VASP, 2 runs (12 atoms): 699 to 942 s each on 16 vCPUs (AMD EPYC).", "r²SCAN bands of a film, in VASP (12 atoms): 6,813 s on 16 vCPUs (AMD EPYC).", "r²SCAN single point of a bulk crystal, in VASP (8 atoms): 348 s on 16 vCPUs (Intel Xeon).", "PBEsol bands of a film, in VASP (12 atoms): 3,044 s on 16 vCPUs (AMD EPYC).", "PBEsol single point of a bulk crystal, in VASP (8 atoms): 155 s on 16 vCPUs (AMD EPYC).", "RPBE bands of a film, in VASP (12 atoms): 2,017 s on 16 vCPUs (AMD EPYC).", "RPBE single point of a bulk crystal, in VASP (8 atoms): 180 s on 16 vCPUs (Intel Xeon).", "PBEsol bands with spin–orbit coupling of a film, in VASP (12 atoms): 11,285 s on 16 vCPUs (AMD EPYC)."]}